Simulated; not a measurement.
{"formula": "Na2Mn2Br7", "space_group": "C2/m", "property": "magnetocrystalline anisotropy and orbital moments", "method": {"name": "r²SCAN with spin–orbit coupling, in the projected form, by second variation", "program": "dft", "known_error": "On insulators with first-row d³ or high-spin d⁵ ions in our tests, it missed the measured anisotropy by up to 0.35 meV per magnetic atom. On eight of those in the DFT code, second variation missed by up to 0.13 meV, which was half of that crystal's measured value, and gave the wrong sign for one with a tiny anisotropy. r²SCAN has no unique form for spins that can tilt. On 60 random magnets with small cells, in the DFT code but with older PAW data and coarser k-meshes, the spin–orbit part in its multicollinear form, which we trust less, differed from the projected form's by a median of 21%, and had the other sign for 6. In the projected form, second variation came within 10% of self-consistent runs for 56 of the 58 of those that had both."}, "notes": ["These values belong to the calculated collinear order, which may well not be the real one, and another order would have others.", "The anisotropy field is 2K/M, the magnetic hardness is √(K/μ₀M²), and the bound on the energy product is for a coercivity as large as that field.", "None of the insulators with first-row d³ or high-spin d⁵ ions that we set against measurement had a measured anisotropy over 0.3 meV per magnetic atom. Where the calculated one was larger, PBE and r²SCAN have differed by as much as a factor of two or three.", "The anisotropy is for 0 K, and includes the dipolar energy. We haven't tested the orbital moments against measurements.", "An element's sites are numbered as they come in the structure.", "The remaining notes are on the crystal's structure and ground state.", "In our tests on five chlorides and bromides, the gap in r²SCAN with a U was up to 1.5 eV too narrow.", "r²SCAN+U+rVV10 can choose the wrong magnetic order, or give one to a crystal that really has none."], "caution": "The crystal's structure or ground state is in some doubt; see the notes after the results.", "structure": {"cell": {"a": 8.273, "b": 12.295, "c": 6.912, "beta": 94.65}, "sites": [["Na", "4g", 0, 0.3007, 0], ["Mn", "4i", 0.2831, 0, 0.3767], ["Br", "2c", 0, 0, 0.5], ["Br", "4i", 0.4172, 0, 0.7338], ["Br", "8j", 0.2392, 0.1854, 0.2463]], "relaxed_in": "r²SCAN+U+rVV10 (U = 1.7 eV on Mn)", "starting_structure": "a calculated one from the Alexandria database"}, "values": {"anisotropy_constant_MJ_per_m3": 0.37, "anisotropy_energy_meV_per_magnetic_atom": 0.4, "easy_axis": "[1 0 0.77]", "hard_axis": "b", "direction_is_clear_of_the_known_error": true, "anisotropy_field_T": 3.1, "magnetic_hardness_parameter": 2.27, "bound_on_the_energy_product_kJ_per_m3": 18, "spin_magnetisation_T": 0.3, "orbital_moments_μB": {"spins along [1 0 0.77]": {"Mn": 0.027, "Br1": 0.026}, "spins along [1 0 −2]": {"Mn": 0.023, "Br1": 0.005}}}, "ground_state": {"method": "r²SCAN+U+rVV10", "program": "dft", "energy_above_hull_meV_per_atom": 115, "magnetic_order": "ferromagnetic", "kind_of_order_is_decided_in_this_method": false}, "notes_on_the_results": {"notes": ["Spin–orbit coupling is added to the collinear state by second variation. In r²SCAN the spin moments within atomic spheres are Mn 4.12, Br1 −0.06 μB. This calculation leaves out the U, so its moments and gap differ from the ground state's. Without spin–orbit coupling, and on a rough k-mesh, the gap is about 0.5 eV.", "The easiest direction is [1 0 0.77]. Spins along [1 0 −2] cost 0.40 meV per magnetic atom more, and along b, the hardest, 0.52. The barrier between the first two is K = 0.368 MJ/m³, to within about 0.005 from the k-points and their smearing.", "In meV per magnetic atom, the energy along [1 0 −2] less that along [1 0 0.77] is made of +0.382 from spin–orbit coupling in second variation and +0.019 from the dipolar fields between the atoms (without a sample's shape). Half the change in each element's spin–orbit energy is Na +0.000, Mn −0.140, Br +0.498. That splits what two elements cause together equally between them, and would add up to the first part if second order were exact.", "Orbital moments are means over a site's atoms, projected on orthogonalised (Löwdin) atomic orbitals, in second variation, and positive where parallel to the atom's spin.", "The dipolar part is summed over the spin density of the run without spin–orbit coupling. It leaves out each atom's field on itself, taking an atom to be all the points that lie nearest to it. With touching spheres as the atoms, it would be +0.020 meV per magnetic atom, in place of +0.019.", "In its projected form, r²SCAN sees the spin density only along the direction that is being tested, so a tilt of the spins away from that direction has no exchange field.", "The finest k-mesh has 384 points, with a smearing of 0.05 eV. The directions are compared by their free energies at that smearing. The PAW data and the cutoff, of 528 eV, are the defaults of the DFT code.", "The remaining notes are on the crystal's structure and ground state.", "The magnetic order is undecided, since the lowest states are too close to rank with confidence.", "The gap depends on the order: in r²SCAN+U+rVV10 and on the same k-points, another state, with opposed spins and no net moment, has a gap that is 0.24 eV wider."]}, "run_times": {"this_property": ["r²SCAN single point (11 atoms, 48 k-points, spin-polarised): 24 s on 4 vCPUs (Intel Xeon).", "NumPy and SciPy, dipolar sum over the spin density: 12 s on 4 vCPUs (Intel Xeon).", "r²SCAN single point with force-theorem magnetic anisotropy, continued from the converged state (11 atoms, 48 k-points, 384-point k-mesh for the non-self-consistent bands, spin-polarised): 2.8 min on 4 vCPUs (Intel Xeon).", "Together these used 14 vCPU-minutes."]}}